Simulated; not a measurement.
{"series": "HfO2 with n C on anion sites and n anion vacancies, in a cell of 32 formula units, stress-free", "what_changes": "the number n", "about": "These values are gathered from the members' own records, and the series may have further members that aren't given here. A pair of members is compared in the methods that have both. The methods disagree on it if two put it in opposite orders, each by more than any stated margin, and it's otherwise too close to tell if one is within that margin. Signs are counted likewise. A percentage is null where the mean size is within the margin. Agreement between methods doesn't show that they're right.", "quantities": [{"quantity": "the monoclinic (P2₁/c) phase's energy over the polar phase's, in meV per formula unit", "methods_and_checks": ["DFT, from structures that the learned potential PET-MAD proposed. Each semilocal functional has its own relaxations, and any other method is a single point on those of r²SCAN+rVV10. The nearest checks against measurements follow, for r²SCAN+rVV10. The tetragonal phase's energy over the monoclinic's at 0 K, against the heats of that change in hot HfO2 and ZrO2: 28% too high on 2 values (mark 30%); the change is 98% off. This missed our marks. Whether the dopants with which one lab found a high remanent polarisation (Y, La, Sr, Ba, Nd, Sm and Er) favour polar over monoclinic HfO2, at 6.25%, more than those with a low one (Al, Ga, In, Mg, Co and Ni): 42 of 42 pairs go the right way. This met our marks. The order within either group wasn't tested. Which way HfO2's phases move with more Y, Sr, Ba, Mg or Ce, against experiment: 5 of 6 go the right way. This met our marks. The wrong one is Mg's."], "members": [{"member": "n = 0 (Hf32O64)", "r²SCAN+rVV10": -44.2, "r²SCAN": -61.7, "PBEsol": -60.8, "LDA": -49.6, "HSE06": -69.3, "RPA@r²SCAN": -45.1}, {"member": "n = 1 (Hf32CO62)", "r²SCAN+rVV10": -56.6, "r²SCAN": -74.2, "PBEsol": -72.3, "LDA": -61.2, "HSE06": -81.9}, {"member": "n = 2 (Hf32C2O60)", "r²SCAN": -90.6, "PBEsol": -78.7, "LDA": -63.4, "HSE06": -97.9}]}, {"quantity": "the tetragonal (P4₂/nmc) phase's energy over the polar phase's, in meV per formula unit", "methods_and_checks": ["DFT, from structures that the learned potential PET-MAD proposed. Each semilocal functional has its own relaxations, and any other method is a single point on those of r²SCAN+rVV10. The nearest checks against measurements follow, for r²SCAN+rVV10. The tetragonal phase's energy over the monoclinic's at 0 K, against the heats of that change in hot HfO2 and ZrO2: 28% too high on 2 values (mark 30%); the change is 98% off. This missed our marks. Whether the dopants with which one lab found a high remanent polarisation (Y, La, Sr, Ba, Nd, Sm and Er) favour polar over monoclinic HfO2, at 6.25%, more than those with a low one (Al, Ga, In, Mg, Co and Ni): 42 of 42 pairs go the right way. This met our marks. The order within either group wasn't tested. Which way HfO2's phases move with more Y, Sr, Ba, Mg or Ce, against experiment: 5 of 6 go the right way. This met our marks. The wrong one is Mg's."], "members": [{"member": "n = 0 (Hf32O64)", "r²SCAN+rVV10": 81.3, "r²SCAN": 82.7, "PBEsol": 75.3, "LDA": 68.3, "HSE06": 77.2, "RPA@r²SCAN": 74.4}, {"member": "n = 1 (Hf32CO62)", "note": "Its own record lists a doubt. The cell that is listed as tetragonal is so only on average. It has distorted with the cell's own period, and only 39% of the Hf and Zr that could have eight bonds keep them. An undistorted tetragonal phase would lie higher.", "r²SCAN+rVV10": 41.0, "r²SCAN": 40.5, "PBEsol": 35.9, "LDA": 33.3, "HSE06": 37.6}, {"member": "n = 2 (Hf32C2O60)", "note": "Its own record lists a doubt. The cell that is listed as tetragonal is so only on average. It has distorted with the cell's own period, and only 50% of the Hf and Zr that could have eight bonds keep them. An undistorted tetragonal phase would lie higher.", "r²SCAN": -16.2, "PBEsol": -6.7, "LDA": -8.7, "HSE06": -18.0}]}, {"quantity": "the polar phase's gap, in eV", "methods_and_checks": ["DFT, from structures that the learned potential PET-MAD proposed. Each semilocal functional has its own relaxations, and any other method is a single point on those of r²SCAN+rVV10. The gap counts a defect's level. The nearest checks against measurements follow. The HSE06 gap, against a film of Hf0.5Zr0.5O2: 6% too high on 1 value (mark 10%). This met our marks."], "members": [{"member": "n = 0 (Hf32O64)", "r²SCAN+rVV10": 4.98, "r²SCAN": 4.98, "PBEsol": 4.38, "LDA": 4.37, "HSE06": 6.14, "G₀W₀@r²SCAN": 6.47}, {"member": "n = 1 (Hf32CO62)", "r²SCAN+rVV10": 3.01, "r²SCAN": 3.08, "PBEsol": 2.65, "LDA": 2.59, "HSE06": 3.82}, {"member": "n = 2 (Hf32C2O60)", "r²SCAN+rVV10": 1.19, "r²SCAN": 1.22, "PBEsol": 0.88, "LDA": 0.81, "HSE06": 1.72}], "agreement": {"margin": 0.03, "all methods": {"on_each_member's_sign": {"agree": 3, "disagree": 0}, "on_each_pair's_order": {"agree": 3, "disagree": 0}}, "r²SCAN against r²SCAN+rVV10": {"on_each_member's_sign": {"agree": 3, "disagree": 0}, "on_each_pair's_order": {"agree": 3, "disagree": 0}, "mean_difference": 0.0333, "mean_absolute_difference_as_percent_of_the_mean_size": 1.1, "mean_absolute_difference_in_changes_between_members_as_percent_of_their_mean_size": 1.8}, "PBEsol against r²SCAN+rVV10": {"on_each_member's_sign": {"agree": 3, "disagree": 0}, "on_each_pair's_order": {"agree": 3, "disagree": 0}, "mean_difference": -0.423, "mean_absolute_difference_as_percent_of_the_mean_size": 13.8, "mean_absolute_difference_in_changes_between_members_as_percent_of_their_mean_size": 7.7}, "LDA against r²SCAN+rVV10": {"on_each_member's_sign": {"agree": 3, "disagree": 0}, "on_each_pair's_order": {"agree": 3, "disagree": 0}, "mean_difference": -0.47, "mean_absolute_difference_in_changes_between_members_as_percent_of_their_mean_size": 6.1}, "HSE06 against r²SCAN+rVV10": {"on_each_member's_sign": {"agree": 3, "disagree": 0}, "on_each_pair's_order": {"agree": 3, "disagree": 0}, "mean_difference": 0.833, "mean_absolute_difference_as_percent_of_the_mean_size": 27.2, "mean_absolute_difference_in_changes_between_members_as_percent_of_their_mean_size": 16.6}}}, {"quantity": "the barrier to uniform reversal by the tetragonal structure, in meV per formula unit", "methods_and_checks": ["DFT, from structures that the learned potential PET-MAD proposed. Each semilocal functional has its own relaxations, and any other method is a single point on those of r²SCAN+rVV10. A barrier is its top over the starting state, so it leaves out the larger climb from any lower structure on the way. Barriers have no measured values. The nearest checks against measurements follow, for r²SCAN+rVV10. The steepest slope of a uniform reversal's energy against its polarisation, on the route where it's least, against the coercive fields along c of (111) HfO2 films with Ce, Y or Zr: 7.7 times as large on 5 values (mark 50%). This missed our marks. Films switch by nuclei and moving walls."], "members": [{"member": "n = 0 (Hf32O64)", "r²SCAN+rVV10": 85.6, "r²SCAN": 84.6, "PBEsol": 79.8, "LDA": 78.9, "HSE06": 80.2, "RPA@r²SCAN": 83.9}, {"member": "n = 1 (Hf32CO62)", "r²SCAN+rVV10": 50.2, "r²SCAN": 51.7, "PBEsol": 47.3, "LDA": 43.5, "HSE06": 47.4}, {"member": "n = 2 (Hf32C2O60)", "note": "No value, as the reversed state distorted past our own limits for counting it as that phase, or changed its variant."}], "agreement": {"margin": 2.0, "all methods": {"on_each_member's_sign": {"agree": 2, "disagree": 0}, "on_each_pair's_order": {"agree": 1, "disagree": 0}}, "r²SCAN against r²SCAN+rVV10": {"on_each_member's_sign": {"agree": 2, "disagree": 0}, "on_each_pair's_order": {"agree": 1, "disagree": 0}, "mean_difference": 0.25, "mean_absolute_difference_as_percent_of_the_mean_size": 1.8, "mean_absolute_difference_in_changes_between_members_as_percent_of_their_mean_size": 7.1}, "PBEsol against r²SCAN+rVV10": {"on_each_member's_sign": {"agree": 2, "disagree": 0}, "on_each_pair's_order": {"agree": 1, "disagree": 0}, "mean_difference": -4.35, "mean_absolute_difference_as_percent_of_the_mean_size": 6.4, "mean_absolute_difference_in_changes_between_members_as_percent_of_their_mean_size": 8.2}, "LDA against r²SCAN+rVV10": {"on_each_member's_sign": {"agree": 2, "disagree": 0}, "on_each_pair's_order": {"agree": 1, "disagree": 0}, "mean_difference": -6.7, "mean_absolute_difference_as_percent_of_the_mean_size": 9.9, "mean_absolute_difference_in_changes_between_members_as_percent_of_their_mean_size": 0.0}, "HSE06 against r²SCAN+rVV10": {"on_each_member's_sign": {"agree": 2, "disagree": 0}, "on_each_pair's_order": {"agree": 1, "disagree": 0}, "mean_difference": -4.1, "mean_absolute_difference_as_percent_of_the_mean_size": 6.0, "mean_absolute_difference_in_changes_between_members_as_percent_of_their_mean_size": 7.3}}}, {"quantity": "the barrier to uniform reversal across the cation planes, in meV per formula unit", "methods_and_checks": ["DFT, from structures that the learned potential PET-MAD proposed. Each semilocal functional has its own relaxations, and any other method is a single point on those of r²SCAN+rVV10. A barrier is its top over the starting state, so it leaves out the larger climb from any lower structure on the way. Barriers have no measured values. The nearest checks against measurements follow, for r²SCAN+rVV10. The steepest slope of a uniform reversal's energy against its polarisation, on the route where it's least, against the coercive fields along c of (111) HfO2 films with Ce, Y or Zr: 7.7 times as large on 5 values (mark 50%). This missed our marks. Films switch by nuclei and moving walls."], "members": [{"member": "n = 0 (Hf32O64)", "r²SCAN+rVV10": 167.7, "r²SCAN": 182.0, "PBEsol": 170.5, "LDA": 166.2, "HSE06": 200.1, "RPA@r²SCAN": 180.2}, {"member": "n = 1 (Hf32CO62)", "r²SCAN+rVV10": 189.6, "r²SCAN": 201.2, "PBEsol": 188.3, "LDA": 186.4, "HSE06": 218.9}, {"member": "n = 2 (Hf32C2O60)", "note": "No value, as the reversed state distorted past our own limits for counting it as that phase, or changed its variant."}], "agreement": {"margin": 2.0, "all methods": {"on_each_member's_sign": {"agree": 2, "disagree": 0}, "on_each_pair's_order": {"agree": 1, "disagree": 0}}, "r²SCAN against r²SCAN+rVV10": {"on_each_member's_sign": {"agree": 2, "disagree": 0}, "on_each_pair's_order": {"agree": 1, "disagree": 0}, "mean_difference": 13.0, "mean_absolute_difference_as_percent_of_the_mean_size": 7.2, "mean_absolute_difference_in_changes_between_members_as_percent_of_their_mean_size": 12.3}, "PBEsol against r²SCAN+rVV10": {"on_each_member's_sign": {"agree": 2, "disagree": 0}, "on_each_pair's_order": {"agree": 1, "disagree": 0}, "mean_difference": 0.75, "mean_absolute_difference_as_percent_of_the_mean_size": 1.1, "mean_absolute_difference_in_changes_between_members_as_percent_of_their_mean_size": 18.7}, "LDA against r²SCAN+rVV10": {"on_each_member's_sign": {"agree": 2, "disagree": 0}, "on_each_pair's_order": {"agree": 1, "disagree": 0}, "mean_difference": -2.35, "mean_absolute_difference_as_percent_of_the_mean_size": 1.3, "mean_absolute_difference_in_changes_between_members_as_percent_of_their_mean_size": 7.8}, "HSE06 against r²SCAN+rVV10": {"on_each_member's_sign": {"agree": 2, "disagree": 0}, "on_each_pair's_order": {"agree": 1, "disagree": 0}, "mean_difference": 30.9, "mean_absolute_difference_as_percent_of_the_mean_size": 17.3, "mean_absolute_difference_in_changes_between_members_as_percent_of_their_mean_size": 14.2}}}, {"quantity": "the barrier on the lowest free path found, in meV per formula unit", "methods_and_checks": ["DFT, from structures that the learned potential PET-MAD proposed. Each semilocal functional has its own relaxations, and any other method is a single point on those of r²SCAN+rVV10. A barrier is its top over the starting state, so it leaves out the larger climb from any lower structure on the way. On a free path the rows of atoms needn't reverse in step, so its barrier depends on the cell's size. The main method is r²SCAN+rVV10. The other methods have only the saddle that is highest in the main one. Barriers have no measured values. The nearest checks against measurements follow, for r²SCAN+rVV10. The steepest slope of a uniform reversal's energy against its polarisation, on the route where it's least, against the coercive fields along c of (111) HfO2 films with Ce, Y or Zr: 7.7 times as large on 5 values (mark 50%). This missed our marks. Films switch by nuclei and moving walls."], "members": [{"member": "n = 0 (Hf32O64)", "r²SCAN+rVV10": 60.9, "r²SCAN": 65.4, "PBEsol": 60.0, "LDA": 59.7}, {"member": "n = 1 (Hf32CO62)", "note": "Its own record lists a doubt. In r²SCAN no saddle was found near the free path's top, so it has no value there.", "r²SCAN+rVV10": 47.5, "PBEsol": 43.5, "LDA": 41.3, "HSE06": 44.7}, {"member": "n = 2 (Hf32C2O60)", "note": "No value, for a reason that its own record gives."}]}, {"quantity": "the polarisation that reverses by the tetragonal structure, in μC/cm²", "methods_and_checks": ["DFT, from structures that the learned potential PET-MAD proposed. Each semilocal functional has its own relaxations, and any other method is a single point on those of r²SCAN+rVV10. The nearest checks against measurements follow, for r²SCAN+rVV10. The polarisation by the tetragonal route, against spontaneous ones inferred from Y-doped HfO2 films: 12% off on 3 values (mark 20%). This met our marks. That polarisation, against √3 times the remanent one of (111) HfO2 films with Ce, Y or Zr: 2.1 times as large on 5 values (mark 20%); the changes are 46% off; 2 of 2 go the right way. This missed our marks. A remanent value counts only the part of a film that is polar and switches."], "members": [{"member": "n = 0 (Hf32O64)", "r²SCAN+rVV10": 53.9, "r²SCAN": 52.2, "PBEsol": 54.4, "LDA": 56.9}, {"member": "n = 1 (Hf32CO62)", "r²SCAN+rVV10": 47.9, "r²SCAN": 46.2, "PBEsol": 48.3, "LDA": 50.5}, {"member": "n = 2 (Hf32C2O60)", "note": "No value, as the reversed state distorted past our own limits for counting it as that phase, or changed its variant."}], "agreement": {"margin": 0.3, "all methods": {"on_each_member's_sign": {"agree": 2, "disagree": 0}, "on_each_pair's_order": {"agree": 1, "disagree": 0}}, "r²SCAN against r²SCAN+rVV10": {"on_each_member's_sign": {"agree": 2, "disagree": 0}, "on_each_pair's_order": {"agree": 1, "disagree": 0}, "mean_difference": -1.7, "mean_absolute_difference_as_percent_of_the_mean_size": 3.3, "mean_absolute_difference_in_changes_between_members_as_percent_of_their_mean_size": 0.0}, "PBEsol against r²SCAN+rVV10": {"on_each_member's_sign": {"agree": 2, "disagree": 0}, "on_each_pair's_order": {"agree": 1, "disagree": 0}, "mean_difference": 0.45, "mean_absolute_difference_as_percent_of_the_mean_size": 0.9, "mean_absolute_difference_in_changes_between_members_as_percent_of_their_mean_size": 1.7}, "LDA against r²SCAN+rVV10": {"on_each_member's_sign": {"agree": 2, "disagree": 0}, "on_each_pair's_order": {"agree": 1, "disagree": 0}, "mean_difference": 2.8, "mean_absolute_difference_as_percent_of_the_mean_size": 5.5, "mean_absolute_difference_in_changes_between_members_as_percent_of_their_mean_size": 6.7}}}, {"quantity": "the polarisation that reverses across the cation planes, in μC/cm²", "methods_and_checks": ["DFT, from structures that the learned potential PET-MAD proposed. Each semilocal functional has its own relaxations, and any other method is a single point on those of r²SCAN+rVV10. The nearest checks against measurements follow, for r²SCAN+rVV10. The polarisation by the tetragonal route, against spontaneous ones inferred from Y-doped HfO2 films: 12% off on 3 values (mark 20%). This met our marks. That polarisation, against √3 times the remanent one of (111) HfO2 films with Ce, Y or Zr: 2.1 times as large on 5 values (mark 20%); the changes are 46% off; 2 of 2 go the right way. This missed our marks. A remanent value counts only the part of a film that is polar and switches."], "members": [{"member": "n = 0 (Hf32O64)", "r²SCAN+rVV10": 68.2, "r²SCAN": 69.3, "PBEsol": 67.7, "LDA": 67.4}, {"member": "n = 1 (Hf32CO62)", "r²SCAN+rVV10": 74.1, "r²SCAN": 75.1, "PBEsol": 73.8, "LDA": 73.7}, {"member": "n = 2 (Hf32C2O60)", "note": "No value, as the reversed state distorted past our own limits for counting it as that phase, or changed its variant."}], "agreement": {"margin": 0.3, "all methods": {"on_each_member's_sign": {"agree": 2, "disagree": 0}, "on_each_pair's_order": {"agree": 1, "disagree": 0}}, "r²SCAN against r²SCAN+rVV10": {"on_each_member's_sign": {"agree": 2, "disagree": 0}, "on_each_pair's_order": {"agree": 1, "disagree": 0}, "mean_difference": 1.05, "mean_absolute_difference_as_percent_of_the_mean_size": 1.5, "mean_absolute_difference_in_changes_between_members_as_percent_of_their_mean_size": 1.7}, "PBEsol against r²SCAN+rVV10": {"on_each_member's_sign": {"agree": 2, "disagree": 0}, "on_each_pair's_order": {"agree": 1, "disagree": 0}, "mean_difference": -0.4, "mean_absolute_difference_as_percent_of_the_mean_size": 0.6, "mean_absolute_difference_in_changes_between_members_as_percent_of_their_mean_size": 3.4}, "LDA against r²SCAN+rVV10": {"on_each_member's_sign": {"agree": 2, "disagree": 0}, "on_each_pair's_order": {"agree": 1, "disagree": 0}, "mean_difference": -0.6, "mean_absolute_difference_as_percent_of_the_mean_size": 0.8, "mean_absolute_difference_in_changes_between_members_as_percent_of_their_mean_size": 6.8}}}]}